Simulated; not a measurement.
{"formula": "Ag3Sn", "space_group": "Pmmn", "property": "Bader charges", "method": {"name": "r²SCAN, with Bader's analysis of the density", "program": "our DFT code", "known_error": "In our tests on over 100 crystals, our DFT code's and VASP's mean charges of an element differed by 0.01 e in the median, and by about 0.3 e at most, in perchlorates, where our DFT code's match a calculation with all the electrons."}, "notes": ["A Bader charge is not an oxidation state: in a salt it's usually smaller, and in an alloy it also counts how the atoms share the space.", "Our own script averages the atoms' charges, and gives any maximum of the density on a bond between two like atoms of a non-metal or metalloid to those atoms.", "Electrons between the atoms, as in an electride, count as an atom's unless the density has a maximum there.", "The values leave out spin–orbit coupling.", "The remaining notes are on the crystal's structure and ground state.", "r²SCAN puts grey tin, the reference for Sn, about 0.1 eV per atom too far below white tin, the metal (against the real difference in Mehl et al., arXiv:2010.07168). So a metal's formation energy can be about 0.1 eV too high for each Sn atom, as our fit to measured intermetallics also finds, with a wide scatter. That changes its energy above the hull only where elemental Sn is a competing phase."], "values": {"mean_charges_e": {"Ag": -0.08, "Sn": 0.25}, "mean_basin_volumes_Å3": {"Ag": 18.1, "Sn": 20.8}}, "structure": {"origin_choice": 2, "cell": {"a": 4.802, "b": 6.005, "c": 5.22}, "sites": [["Ag", "2a", 0.25, 0.25, 0.1736], ["Ag", "4e", 0.25, 0.0004, 0.6623], ["Sn", "2b", 0.25, 0.75, 0.1676]], "relaxed_in": "r²SCAN", "starting_structure": "a measured one from the Crystallography Open Database"}, "ground_state": {"method": "r²SCAN", "program": "our DFT code", "energy_above_hull_meV_per_atom": 19, "magnetic_order": "none"}, "run_times": {"this_property": ["Our DFT code, r²SCAN single point with Bader charges (8 atoms, 560 k-points): 17 s on 4 vCPUs (AMD EPYC)."]}}